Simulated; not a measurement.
{"formula": "Y2Ni5Cu5", "space_group": "Pmmm", "property": "Bader charges", "method": {"name": "r²SCAN, with Bader's analysis of the density", "program": "our DFT code", "known_error": "In our tests on over 100 crystals, our DFT code's and VASP's mean charges of an element differed by 0.01 e in the median, and by about 0.3 e at most, in perchlorates, where our DFT code's match a calculation with all the electrons."}, "notes": ["A Bader charge is not an oxidation state: in a salt it's usually smaller, and in an alloy it also counts how the atoms share the space.", "Our own script averages the atoms' charges, and gives any maximum of the density on a bond between two like atoms of a non-metal or metalloid to those atoms.", "Electrons between the atoms, as in an electride, count as an atom's unless the density has a maximum there."], "structure": {"cell": {"a": 3.925, "b": 4.938, "c": 8.529}, "sites": [["Y", "1a", 0, 0, 0], ["Y", "1g", 0, 0.5, 0.5], ["Ni", "1d", 0.5, 0, 0.5], ["Ni", "4v", 0.5, 0.2491, 0.2515], ["Cu", "1f", 0.5, 0.5, 0], ["Cu", "2q", 0, 0, 0.333], ["Cu", "2r", 0, 0.5, 0.1704]], "relaxed_in": "r²SCAN", "starting_structure": "a calculated one from the Materials Project"}, "values": {"mean_charges_e": {"Y": 1.75, "Ni": -0.39, "Cu": -0.31}, "mean_basin_volumes_Å3": {"Y": 14.6, "Ni": 14.0, "Cu": 13.2}}, "ground_state": {"method": "r²SCAN", "program": "our DFT code", "energy_above_hull_meV_per_atom": 1, "magnetic_order": "none"}, "run_times": {"this_property": ["Our DFT code, r²SCAN single point with Bader charges (12 atoms, 504 k-points): 1.8 min on 4 vCPUs (Intel Xeon)."]}}